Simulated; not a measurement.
{"formula": "MgSO3·6H2O", "space_group": "R3", "property": "lattice thermal conductivity", "of": {"temperature_K": 600}, "method": {"name": "the phonons' Boltzmann equation with three-phonon, four-phonon and isotope scattering, and wave-like tunnelling between branches, on forces from r²SCAN+rVV10", "program": "The DFT code, phono3py 4.13 and FourPhonon 1.3, with our own scripts for the force constants", "known_error": "In our tests near 300 K, some in PBEsol, crystals that were too anharmonic for this method or had imaginary modes came out at 0.3 to 4 times the measured value."}, "notes": ["An element's sites are numbered in the order in which the structure lists them.", "Wavevectors q are in the reciprocal axes of the conventional cell.", "The remaining notes are on the crystal's structure and ground state.", "In a crystal of molecules, the gap in r²SCAN+rVV10 was typically 35 to 45% narrower than by G₀W₀ in our tests."], "caution": "Some of these results are doubtful; see the notes after them.", "values": {"conductivity_W_per_m_K": null}, "structure": {"cell": {"a": 8.729, "c": 9}, "sites": [["Mg", "3a", 0, 0, -0.0021], ["H", "9b", 0.0143, 0.5977, 0.7869], ["H", "9b", 0.026, 0.8438, 0.2485], ["H", "9b", 0.035, 0.4793, 0.5042], ["H", "9b", 0.1269, 0.3626, 0.5015], ["S", "3a", 0, 0, 0.5034], ["O", "9b", 0.0009, 0.8101, 0.1419], ["O", "9b", 0.0524, 0.8725, 0.4309], ["O", "9b", 0.1318, 0.4676, 0.5465]], "relaxed_in": "r²SCAN+rVV10", "starting_structure": "a measured one from the Crystallography Open Database"}, "ground_state": {"method": "r²SCAN+rVV10", "program": "dft", "energy_above_hull_meV_per_atom": 17, "magnetic_order": "none"}, "notes_on_the_results": {"notes": ["The conductivity isn't settled, since at 600 K the calculated widths of its phonons are on average 56.8% of their frequencies, counting none as over 100%, and we trust this perturbation theory only up to 8%. Without four-phonon scattering, whose calculated rates are unsure once they are so high, the mean width would be 8.9%. The fitted force constants give no imaginary phonon.", "Much of the heat would pass by tunnelling between modes, which this method overestimates in a crystal of weakly bound layers, chains or molecules. The solution itself came to 2.99 W/(m K), as a mean over directions. That and the figures below may be far off, and count as no values. In our tests, crystals that were too anharmonic mostly came out at 0.4 to 0.9 times their measured conductivities, but CuI at 4 times. The force constants were fitted to the forces in 92 randomly displaced supercells, with Born charges found by perturbation theory with r²SCAN.", "By direction, the solution came to 3.31 W/(m K) in the plane of a and b, and 2.36 along c. The lowest isn't settled, since much of it is tunnelling between modes, which this method overestimates across weakly bound layers or chains. The middle principal value, 3.31, may be too high, since 98% of it is tunnelling between modes, which this method overestimates across weakly bound chains or molecules.", "The heat capacity is 3.25 MJ/(m³ K). In displacements as large as classical thermal motion's, the cubic forces are 30% of the harmonic ones. The strongest bonds set that figure, which says little of a loosely held atom. Over all the modes, most of which carry little heat, the phonons' widths are on average 56.8% of their frequencies, and would be 8.9% without four-phonon scattering. Four-phonon collisions make 73% of the scattering of those that carry the heat.", "Half of the heat is carried by phonons below 70 cm⁻¹, and nine tenths below 311, in a spectrum that reaches 3528 and whose widest gap runs from 1727 to 3096. Half is carried by free paths of over 0.21 nm, in modes that hold 2.1% of the heat capacity. Half is carried by phonons that are faster than 1.8 km/s, and half by those that live longer than 0.14 ps. These medians follow whichever modes still carry the heat, so more scattering can raise them.", "By frequency, in steps of 50 cm⁻¹ from zero, the shares of the heat are 29, 25, 9, 12, 10, 5, 4, 1 and 2%, with 3% above 450. By branch, counted from the lowest at each wavevector, the first 6 carry 19, 9, 24, 1, 0 and 1%, and the other 63 together 45%.", "These are the 8 modes with the largest shares of the heat on this mesh of 375 wavevectors, each with its number of equivalent wavevectors, its frequency, speed and lifetime, and their joint share: branch 3 at q = (1/5, 0, 0), ×6, 54 cm⁻¹, 5.5 km/s, 0.29 ps, 7.7%; branch 3 at q = (0, 0, 1/5), ×2, 32 cm⁻¹, 4.1 km/s, 1.1 ps, 4.8%; branch 3 at q = (0, 1/5, 1/5), ×6, 61 cm⁻¹, 4.4 km/s, 0.29 ps, 4.2%; branch 3 at q = (1/5, 0, 1/5), ×6, 59 cm⁻¹, 4.3 km/s, 0.28 ps, 3.7%; branch 1 at q = (1/5, 0, 1/5), ×6, 24 cm⁻¹, 2.2 km/s, 0.83 ps, 3.1%; branch 1 at q = (0, 0, 1/5), ×2, 13 cm⁻¹, 2.2 km/s, 2.3 ps, 3.0%; branch 1 at q = (1/5, 0, 0), ×6, 18 cm⁻¹, 2.0 km/s, 0.76 ps, 2.7%; branch 2 at q = (1/5, 0, 1/5), ×6, 32 cm⁻¹, 2.7 km/s, 0.28 ps, 1.5%. The modes nearest Γ also stand for the longer waves that the mesh misses, so their shares, and those of the lowest frequencies, depend on the mesh. The four-phonon rates are sampled at random, so the lifetime and share of a mode that is scattered mostly that way can be far off.", "It would be 12% higher without four-phonon scattering, the same with one isotope of each element, and the same by relaxation times, which treat every collision as resisting the flow. Tunnelling between modes gives 98% of it, or 2.9 W/(m K), which is left out of the shares of the heat above. In grains of 100 nm, whose walls scatter every phonon, it is 2.99 W/(m K), or 100% as much. That includes 2.9 W/(m K) of tunnelling, which was calculated again with the walls' scattering added to the modes' widths. Of the heat in those grains, tunnelling aside, half is carried below 72 cm⁻¹ and nine tenths below 313, and the lowest three branches carry 52%. Tunnelling isn't calculated again for the mean values without four-phonon scattering and with one isotope of each element, but is held at 2.9 W/(m K).", "By the fitted force constants, the lowest optical mode at Γ is 100 cm⁻¹, with 96% of its kinetic energy on O (87% on O3); and the lowest mode of the waves that double the cell, at q = (1/2, 0, 1/2), is 49 cm⁻¹, moving the atoms mostly along c, with 68% of its kinetic energy on O (24% on O2 and 22% on O1) and 18% on S. A mode can be low because its atoms are heavy, so these shares needn't show which atom is held most loosely.", "At 600 K its phonons are strongly damped. Heat then also shifts their frequencies, which is left out, and can change the value by a third or more. The widths and the four-phonon share may be too high, and the conductivity too low, since the crystal has stiff bonds, with phonons up to 3528 cm⁻¹, and where such bonds swing, as in a molecular ion, this method can overstate four-phonon scattering. Hydrogen's zero-point motion is large, and its effect on the force constants is left out. In our test, r²SCAN gave LiH 1.5 times its measured conductivity, and NaH 3 times a pressed pellet's.", "A separate calculation of its harmonic spectrum, by frozen waves, found no imaginary mode at its own wavevectors."]}, "run_times": {"this_property": ["Drawing of randomly displaced supercells: 5 s on 4 vCPUs (AMD EPYC).", "r²SCAN+rVV10 single point, 96 runs: from 4 s (92 atoms, 4 k-points) to 21 s (115 atoms, 9 k-points) on 16 vCPUs, summing to 14 min.", "r²SCAN DFPT permittivity and Born charges with their ground state (23 atoms, 54 k-points, further k-points of its own for the field's response): 6 s on 16 vCPUs (Intel Xeon).", "phono3py and FourPhonon, phonon Boltzmann transport with three-phonon scattering and randomly sampled four-phonon processes, after a fit of force constants to given forces (23 atoms, 375 three-phonon q-points): 13 min on 16 vCPUs (AMD EPYC).", "Together these used 7.4 vCPU-hours."]}}